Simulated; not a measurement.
{"formula": "RbBa2MnCl8", "space_group": "P-1", "property": "electric field gradients and quadrupole couplings", "method": {"name": "r²SCAN+U+rVV10 (U = 1.7 eV on Mn)", "program": "dft", "known_error": "In our tests on 74 crystals, none a known magnet or with a U, 83 quadrupole couplings lay typically 10% from the measured ones, but small ones can be far off, and in four salts with nearly degenerate d orbitals Fe's Mössbauer splittings were mostly 1.6 to 3 times too large."}, "notes": ["The gradients are for atoms at rest. Vzz is the tensor's principal value of largest size. A coupling is the size of eQVzz/h, for the isotope's tabulated quadrupole moment Q (Stone, IAEA, INDC(NDS)-0833, 2021). A site's number counts its element's sites in the structure's order.", "The gradients are those of the magnetic state, whose order, uneven filling of the orbitals or slight distortion can give a site a gradient or an asymmetry that the structure's symmetry forbids. Where it makes a site's atoms differ, the largest is given. An NQR line leaves out the hyperfine field of that order, which would split it.", "The remaining notes are on the crystal's structure and ground state.", "In our tests on five chlorides and bromides, the gap in r²SCAN with a U was up to 1.5 eV too narrow.", "r²SCAN+U+rVV10 can choose the wrong magnetic order, or give one to a crystal that really has none."], "caution": "Some of these results are doubtful; see the notes after them.", "values": {"sites": {"Rb": {"Vzz_1e21_V_per_m2": -3.99, "asymmetry": 0.85, "isotope": "87Rb", "quadrupole_coupling_size_MHz": 12.9, "highest_NQR_line_MHz": 7.16}, "Ba": {"Vzz_1e21_V_per_m2": -7.33, "asymmetry": 0.74, "isotope": "137Ba", "quadrupole_coupling_size_MHz": 41.8, "highest_NQR_line_MHz": 22.8}, "Mn": {"Vzz_1e21_V_per_m2": -1.45, "asymmetry": 0.19, "isotope": "55Mn", "quadrupole_coupling_size_MHz": 11.6, "highest_NQR_line_MHz": 3.45}, "Cl1": {"Vzz_1e21_V_per_m2": 13.2, "asymmetry": 0.33, "Vzz_axis": "towards a neighbouring Mn", "isotope": "35Cl", "quadrupole_coupling_size_MHz": 26.1, "highest_NQR_line_MHz": 13.3}, "Cl2": {"Vzz_1e21_V_per_m2": 6.33, "asymmetry": 0.75, "Vzz_axis": "towards a neighbouring Mn", "isotope": "35Cl", "quadrupole_coupling_size_MHz": 12.5, "highest_NQR_line_MHz": 6.82}, "Cl3": {"Vzz_1e21_V_per_m2": 14.3, "asymmetry": 0.08, "Vzz_axis": "towards a neighbouring Mn", "isotope": "35Cl", "quadrupole_coupling_size_MHz": 28.2, "highest_NQR_line_MHz": 14.1}, "Cl4": {"Vzz_1e21_V_per_m2": -2.09, "asymmetry": 0.11, "Vzz_axis": "at 59° to its shortest bond (to Ba)", "isotope": "35Cl", "quadrupole_coupling_size_MHz": 4.14, "highest_NQR_line_MHz": 2.07}}}, "structure": {"cell": {"a": 6.396, "b": 6.748, "c": 8.682, "alpha": 108.19, "beta": 92.52, "gamma": 96.84}, "sites": [["Rb", "1a", 0, 0, 0], ["Ba", "2i", 0.4767, 0.6266, 0.2832], ["Mn", "1b", 0, 0, 0.5], ["Cl", "2i", 0.0093, 0.2825, 0.7413], ["Cl", "2i", 0.2405, 0.2579, 0.3845], ["Cl", "2i", 0.285, 0.8997, 0.6095], ["Cl", "2i", 0.4156, 0.7407, 0.9804]], "relaxed_in": "r²SCAN+U+rVV10 (U = 1.7 eV on Mn)", "starting_structure": "a calculated one from the Alexandria database"}, "ground_state": {"method": "r²SCAN+U+rVV10", "program": "dft", "energy_above_hull_meV_per_atom": 70, "magnetic_order": "ferromagnetic", "kind_of_order_is_decided_in_this_method": false}, "notes_on_the_results": {"notes": ["By Löwdin's projections, Cl1's p orbital along the axis of Vzz holds 1.70 electrons, and the two across it 1.89 each on average; Cl2's p orbital along the axis of Vzz holds 1.81 electrons, and the two across it 1.89 each on average; Cl3's p orbital along the axis of Vzz holds 1.66 electrons, and the two across it 1.88 each on average. These counts move charge from anions to cations, so they compare only between sites with like neighbours, and to about 0.03 electron. In our tests such counts followed large changes of a gradient, but not always those of about 10%.", "Where the asymmetry is near 1, Vzz's sign and axis say little.", "The remaining notes are on the crystal's structure and ground state.", "The magnetic order is undecided, since the lowest states are too close to rank with confidence.", "The electrons with a U may settle in several states, and this is the lowest that a search found in this cell."]}, "run_times": {"this_property": ["r²SCAN+U+rVV10 single point with electric field gradients (12 atoms, 144 k-points, spin-polarised): 47 s on 16 vCPUs (Intel Xeon).", "r²SCAN+U+rVV10 single point (12 atoms, 144 k-points, spin-polarised): 53 s on 16 vCPUs (Intel Xeon).", "Together these used 27 vCPU-minutes."]}}